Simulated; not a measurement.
{"formula": "C2H12F5N6Sb", "space_group": "C2/m", "property": "effective masses", "method": {"name": "r²SCAN+rVV10 without spin–orbit coupling or phonons, as the bare bands' conductivity masses, averaged over each edge's carriers at 300 K", "program": "The DFT code and BoltzTraP2 26.3.1"}, "notes": ["A carrier's mass is the harmonic mean over directions.", "The distance to the next band is the least at one k-point, among the states within 0.1 eV of the edge.", "Coordinates of k are in the reciprocal axes of the conventional cell.", "The remaining notes are on the crystal's structure and ground state.", "In a crystal of molecules, the gap in r²SCAN+rVV10 was typically 35 to 45% narrower than by G₀W₀ in our tests."], "caution": "Some of these results are doubtful; see the notes after them.", "values": {"electron_mass_mₑ": 1.3, "electron_masses_by_direction_mₑ": {"at 4° from c": 0.9, "along b": 1.1, "at 4° from the normal to the bc plane": 3.9}, "electron_density_of_states_mass_mₑ": 1.6, "effective_density_of_conduction_states_at_300_K_per_cm3": 5.2e+19, "conduction_bottom_at": "zone-boundary point k = (0, 0, 0.5)", "distance_to_the_next_conduction_band_eV": 0.36, "hole_mass_mₑ": 11, "hole_masses_by_direction_mₑ": {"along b": 6.2, "at 2° from a": 12, "at 2° from the normal to the ab plane": 32}, "hole_density_of_states_mass_mₑ": 11, "effective_density_of_valence_states_at_300_K_per_cm3": 8.9e+20, "valence_top_at": "near k = (1, 0.37, −0.48)", "distance_to_the_next_valence_band_eV": 0.09}, "structure": {"cell": {"a": 15.875, "b": 8.418, "c": 9.466, "beta": 124.34}, "sites": [["Sb", "4i", 0.1542, 0, 0.1245], ["C", "4i", 0.1858, 0, 0.6452], ["C", "4i", 0.4905, 0, 0.1966], ["N", "4i", 0.2141, 0, 0.8078], ["N", "4i", 0.4209, 0, 0.7875], ["N", "8j", 0.0537, 0.3626, 0.8119], ["N", "8j", 0.171, 0.1372, 0.5647], ["H", "8j", 0.0177, 0.2615, 0.8068], ["H", "8j", 0.1127, 0.3947, 0.2226], ["H", "8j", 0.1219, 0.3586, 0.8257], ["H", "8j", 0.155, 0.1394, 0.4445], ["H", "8j", 0.1876, 0.2403, 0.6302], ["H", "8j", 0.2339, 0.1045, 0.872], ["F", "4i", 0.2627, 0, 0.3677], ["F", "8j", 0.1017, 0.1714, 0.2174], ["F", "8j", 0.2543, 0.1686, 0.1347]], "relaxed_in": "r²SCAN+rVV10", "starting_structure": "a measured one from the Crystallography Open Database"}, "ground_state": {"method": "r²SCAN+rVV10", "program": "dft", "energy_above_hull_meV_per_atom": 7, "magnetic_order": "none"}, "notes_on_the_results": {"notes": ["The remaining notes are on the crystal's structure and ground state.", "Its volume ends 7% smaller than in the measured structure from which it began. The calculation leaves out thermal and zero-point expansion."], "on_the_method": {"known_error": "We have no test on crystals of molecules or on bands as narrow as its holes', whose masses depend strongly on the functional, and whose real carriers often hop as small polarons."}}, "run_times": {"this_property": ["r²SCAN+rVV10 single point with band energies, 6 runs (52 atoms, 24 k-points): from 4 s (bands at 1 k-point) to 73 s (bands at 320 k-points) on 16 vCPUs, summing to 3.8 min.", "BoltzTraP2, band interpolation and Boltzmann transport (52 atoms, 7 bands, 374 irreducible k-points): 8 s on 4 vCPUs (Intel Xeon).", "Together these used 61 vCPU-minutes."]}}